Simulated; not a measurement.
{"formula": "C11H11AgN2O3S", "space_group": "P-1", "property": "spin–orbit splittings at the band edges", "method": {"name": "r²SCAN with spin–orbit coupling", "program": "dft", "known_error": "In our tests on 11 semiconductors with no atom heavier than tellurium, r²SCAN's split-off energies were typically 5% under the measured ones (in Carrier and Wei, arXiv:cond-mat/0403409), while its gaps are usually too narrow, and its spin splittings have had only one test against measurement (Sakano et al., arXiv:1205.3005)."}, "notes": ["The bands, and so the gap, were made self-consistent with spin–orbit coupling, with no atom moved.", "The crystal has an inversion, which with time reversal keeps every level twofold, so no band's spins are split.", "The remaining notes are on the crystal's structure and ground state.", "r²SCAN+rVV10 puts Cu's and Ag's filled d levels too high, so such a compound's gap is typically 0.6 to 1.1 eV too narrow, and can close."], "structure": {"cell": {"a": 7.074, "b": 7.975, "c": 11.399, "alpha": 82.15, "beta": 75.5, "gamma": 64.84}, "sites": [["Ag", "2i", 0.0227, 0.1187, 0.3788], ["C", "2i", 0.0065, 0.5998, 0.828], ["C", "2i", 0.0292, 0.5128, 0.2388], ["C", "2i", 0.1131, 0.1713, 0.0097], ["C", "2i", 0.1561, 0.2909, 0.0807], ["C", "2i", 0.2306, 0.516, 0.2163], ["C", "2i", 0.2985, 0.9768, 0.7027], ["C", "2i", 0.3565, 0.2962, 0.0591], ["C", "2i", 0.3412, 0.2356, 0.4445], ["C", "2i", 0.3945, 0.407, 0.1268], ["C", "2i", 0.4658, 0.7564, 0.5582], ["C", "2i", 0.4911, 0.9856, 0.6995], ["O", "2i", 0.1319, 0.6861, 0.4155], ["O", "2i", 0.2102, 0.8461, 0.2237], ["O", "2i", 0.4997, 0.5897, 0.2979], ["N", "2i", 0.2857, 0.8653, 0.6302], ["N", "2i", 0.3298, 0.1182, 0.3761], ["H", "2i", 0.0355, 0.7517, 1.0221], ["H", "2i", 0.1003, 0.4025, 0.6921], ["H", "2i", 0.2434, 0.1178, 0.9313], ["H", "2i", 0.1659, 0.5965, 0.8109], ["H", "2i", 0.1505, 0.0622, 0.7614], ["H", "2i", 0.0997, 0.0525, 0.0657], ["H", "2i", 0.1936, 0.3218, 0.5028], ["H", "2i", 0.4845, 0.2148, -0.0125], ["H", "2i", 0.4553, 0.6663, 0.4994], ["H", "2i", 0.4495, 0.5893, 0.8908], ["H", "2i", 0.5036, 0.0794, 0.7547], ["S", "2i", 0.2733, 0.6701, 0.2949]], "relaxed_in": "r²SCAN+rVV10", "starting_structure": "a measured one from the Crystallography Open Database"}, "values": {"r²SCAN_gap_without_the_coupling_eV": 1.48, "r²SCAN_gap_with_the_coupling_eV": 1.47, "valence_top_at": "Γ", "conduction_bottom_at": "Γ", "valence_spin_splitting_meV": 0, "valence_spin_splitting_coefficient_α_eV_Å": 0, "conduction_spin_splitting_meV": 0, "conduction_spin_splitting_coefficient_α_eV_Å": 0}, "ground_state": {"method": "r²SCAN+rVV10", "program": "dft", "energy_above_hull_meV_per_atom": 245, "magnetic_order": "none"}, "notes_on_the_results": {"notes": ["Without the coupling, neither edge is a threefold level that lies clear of the other bands, so no split-off energy is given.", "The remaining notes are on the crystal's structure and ground state.", "Its volume ends 7% smaller than in the measured structure from which it began. The calculation leaves out thermal and zero-point expansion."]}, "run_times": {"this_property": ["r²SCAN single point, 2 runs (58 atoms): 10 s (24 k-points) and 23 s (80 k-points) on 16 vCPUs (AMD EPYC).", "r²SCAN single point with band energies, 2 runs (58 atoms, 24 k-points): 11 s (bands at 7 k-points) and 34 s (bands at 88 k-points) on 16 vCPUs (AMD EPYC).", "r²SCAN+SOC single point with band energies (58 atoms, 24 k-points, with a search for the band edges over many further k-points): 37 s on 16 vCPUs (AMD EPYC).", "Together these used 31 vCPU-minutes."]}}